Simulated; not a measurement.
{"formula": "LiMnTiF6", "space_group": "P321", "property": "band gap", "method": {"name": "HSE06, without phonons or spin–orbit coupling", "program": "dft", "known_error": "In our tests on 44 magnetic insulators of 3d metals, HSE06 missed the measured gap, mostly an edge of absorption, by 0.7 eV on average, and was usually too wide."}, "notes": ["The least direct gap is taken within one spin.", "Excitations within a partly filled d shell can absorb light far below this gap.", "The remaining notes are on the crystal's structure and ground state.", "r²SCAN+U can choose the wrong magnetic order, or give one to a crystal that really has none."], "caution": "The crystal's structure or ground state is in some doubt; see the notes after the results.", "values": {"band_gap_eV": 3.37, "gap_type": "indirect, but nearly direct", "valence_top_at": "K", "conduction_bottom_at": "A", "least_direct_gap_eV": 3.38, "least_direct_gap_at": "K", "sizes_of_the_largest_moments_within_atomic_spheres_μB": {"Mn": 4.27, "Ti": 0.71}}, "structure": {"cell": {"a": 8.721, "c": 4.733}, "sites": [["Li", "1a", 0, 0, 0], ["Li", "2d", "1/3", "2/3", 0.4964], ["Mn", "3e", 0.641, 0, 0], ["Ti", "3f", 0.3099, 0, 0.5], ["F", "6g", 0.1114, 0.5298, 0.7314], ["F", "6g", 0.1114, 0.2223, 0.7654], ["F", "6g", 0.2256, 0.4404, 0.2782]], "relaxed_in": "r²SCAN+U (U = 1.7 eV on Mn and 1.4 eV on Ti)", "starting_structure": "a calculated one from the Materials Project"}, "ground_state": {"method": "r²SCAN+U", "program": "dft", "energy_above_hull_meV_per_atom": 0, "band_gap_eV": 2.08, "magnetic_order": "ferrimagnetic", "kind_of_order_is_decided_in_this_method": false}, "notes_on_the_results": {"notes": ["Both edges belong to the minority spin.", "The remaining notes are on the crystal's structure and ground state.", "The magnetic order is undecided, since the lowest states are too close to rank with confidence."]}, "run_times": {"this_property": ["HSE06 single point with band energies (27 atoms, 36 k-points, bands at 4 k-points, spin-polarised): 2.0 min on 16 vCPUs (AMD EPYC)."]}}